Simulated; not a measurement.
{"title": "Ligand's removal by adsorbed hydrogen, on bare Pt(111): first HBr dissociates at a bond to H; and in this step the two parts join again and leave", "sort": "ligand's removal by adsorbed hydrogen", "process": "Steps of this sort occur in the reducing step of a metal's deposition. These molecules and this surface are one of many combinations that were calculated for comparison, and need not be a working process.", "equation": "Br* + H* → HBr", "notation": "A star marks what is bound to the surface.", "surface": "bare Pt(111), carrying the product of HBr → Br* + H*", "molecules": ["HBr, hydrogen bromide"], "series": [{"series": "on several surfaces: first HBr dissociates at a bond to H; and in this step the two parts join again and leave", "what_changes": "the surface", "here": "bare Pt(111)"}, {"series": "on bare Pt(111): first HL dissociates at a bond to H; and in this step the two parts join again and leave", "what_changes": "the ligand L", "here": "Br"}], "method": {"slab": "The slab was cut from the bulk crystal, with 4 atomic layers. The lowest 2 are held at the bulk's places. The cell has r²SCAN+rVV10's own lattice constants. For this record DFT relaxed all but the 32 held atoms of the slab's 66 (Pt₆₄HBr), in a periodic cell of 11.10 by 11.10 Å at 120° (1.07 nm²) that is 22.5 Å high.", "dft": "Plane-wave PAW DFT in our DFT code, with a cutoff of 570 eV (around which the plane waves fade out), a 3×3 mesh of k-points centred on Γ, Gaussian smearing of 0.2 eV and a dipole correction. Each gas is one molecule in a box, at the same cutoff. Structures were converged on r²SCAN+rVV10's own forces, to 0.03 eV/Å unless a doubt says otherwise, by our optimiser, in which a learned potential only chooses the next point. Each energy is then a single point with a search for lower electronic states, magnetic ones included. The values in rev-vdW-DF2 and RPBE are such single points on r²SCAN+rVV10's structures, and not those methods' own minima or saddles. RPBE has no dispersion term, so can put a state that dispersion binds, as it does a large adsorbed molecule, far too high.", "search": "Paths were searched with the potential PET-MAD (PET-MAD-S 1.6, learned from r²SCAN without spin), with D3(BJ) added. From 1 choice of reacting atoms it relaxed 192 poses with the bonds half made, tried to climb from 7 of them to saddles, and drove the bonds from 20 other starts, and found 20 paths, repeats included. A second learned potential made 118 further searches for saddles. The path that is given began as the second potential's proposal. 7 of the lowest paths were then tried in DFT. The record gives one that runs downhill from the gas if there is one, and otherwise the lowest, preferring those without side reactions. Each saddle has a negative curvature in DFT, and was followed down on both sides. A lower path, or another reaction altogether, may exist.", "zero_point_terms": "They are harmonic, from the vibrations of 6 atoms at and around the reacting bonds, with all the others held. Each is for r²SCAN+rVV10's own states, and needn't suit a method whose value is between others.", "warnings": "The optimiser's points go through the program's interface for dynamics, which can warn of a trajectory's energy whenever the search jumps to an unrelated structure. A real change of electronic state at a given structure shows against its single point, and is then listed as a doubt."}, "known_errors": ["Too few measurements were found to check this sort of step. Against the barrier to H₂'s desorption from Cu(111), derived from experiments, r²SCAN+rVV10 was 0.10 eV too high (11% of its size). On the same structures the error was 0.01 eV (1%) in rev-vdW-DF2, 0.01 eV (1%) in RPBE.", "In 97 random steps of this kind, searched with one potential, a second search with twice the tries found a path more than 0.1 eV lower, or one with no barrier, in 16, where barriers averaged 0.9 eV. Three slower ones hadn't ended, and neither search can find a mechanism that wasn't among its routes.", "On our structures, mostly of non-metals, VASP's single points repeated 133 of r²SCAN+rVV10's barriers to 0.008 eV on average (1% of their mean size), and 159 reaction energies to 0.012 eV (1%). A finer k-mesh moved such values by under 0.01 eV on average (under 1%), and by 0.17 eV at most.", "Energies are electronic ones, extrapolated to no smearing, with no zero-point, thermal or entropy terms and no spin–orbit coupling. They hold for this slab and coverage, and the slab's size wasn't varied for this case."], "doubts": ["Some of these results are doubtful; see the notes after them."], "reacting_bonds": {"site_and_mechanism": "from neighbouring sites", "bonds_to_form": ["H66–Br65"], "bonds_free_to_break_or_stay": ["H66–Pt60", "Br65–Pt57", "Br65–Pt58", "Br65–Pt62"]}, "outcome": "One saddle was found on the path. After that the atoms had to be dragged into the product's bonding, and fell out of it when they were let go, so the path's end is no minimum. The path's end lies 1.39 eV above the saddle, so the whole step needs more than its barrier. The path's largest rise is from the surface before the step to the products apart.", "values": [{"quantity": "barrier, for a part of the step", "definition": "The energy of the saddle less that of the surface before the step.", "eV": {"r²SCAN+rVV10": 0.17, "rev-vdW-DF2": 0.15, "RPBE": 0.16}, "agreement": "The slab's 2 methods with dispersion span 0.02 eV, or 12% of r²SCAN+rVV10's value.", "zero_point_term_to_add_eV": {"r²SCAN+rVV10": -0.05}}, {"quantity": "largest rise", "definition": "Each method's own largest rise from one state to a later one, between the reactants and the products, among the states that it calculated. In r²SCAN+rVV10 it's from the surface before the step to the products apart.", "eV": {"r²SCAN+rVV10": 1.81, "rev-vdW-DF2": 1.43, "RPBE": 0.68}, "agreement": "The slab's 2 methods with dispersion span 0.38 eV, or 21% of r²SCAN+rVV10's value.", "zero_point_term_to_add_eV": {"r²SCAN+rVV10": -0.05}}, {"quantity": "reaction energy", "definition": "The energy of the products apart less that of the surface before the step. It's negative where the step releases energy. The surface after was relaxed from this path's end, and may not be in its lowest form.", "eV": {"r²SCAN+rVV10": 1.81, "rev-vdW-DF2": 1.43, "RPBE": 0.68}, "agreement": "The slab's 2 methods with dispersion agree on the sign, and span 0.38 eV, or 21% of r²SCAN+rVV10's value. RPBE, without dispersion, has the same sign as r²SCAN+rVV10.", "zero_point_term_to_add_eV": {"r²SCAN+rVV10": -0.05}}], "notes": ["Where two minima follow each other on the path, the saddle between them wasn't located. They can differ in conformation or in bonding.", "A separate search over sites and conformers found no product of this equation alone that lies more than 0.05 eV below this path's.", "No rate is given, since the barrier or the vibrations that were calculated don't support one."], "states": {"about": "All of these are r²SCAN+rVV10's, unless a key names another method. An atom's number is its place in the cell, and a bonded neighbour is any atom within about 1.3 times the sum of the covalent radii, which at a saddle can be a mere contact. Energies count from the surface before the step, with any arriving gas far away. An imaginary wavenumber is from DFT's curvature along a direction that the optimiser's model gave, so its size is a lower limit. Stiff vibrations are the harmonic ones above 1300 cm⁻¹, of the atoms around the reacting bonds alone. Where a molecule has no bound empty level, its LUMO is a state of its box. A d band's centre is taken from 10 eV below the Fermi level to 5 eV above. The dipole is the whole cell's, and is positive where its positive end is on top.", "in_order": [{"state": "the surface before the step", "is": "a minimum", "energy_eV": 0.0, "lengths_Å": {"H66–Br65": 4.32, "H66–Pt60": 1.54, "Br65–Pt57": 2.57, "Br65–Pt58": 2.58, "Br65–Pt62": 2.57}, "stiff_vibrations_per_cm": [2320], "bonded_neighbours_Å": {"Pt57": "Br65 2.57, 9 Pt at 2.67 to 2.99", "Pt58": "Br65 2.58, 9 Pt at 2.69 to 2.98", "Pt60": "H66 1.54, 9 Pt at 2.70 to 2.89", "Pt62": "Br65 2.57, 9 Pt at 2.68 to 2.99", "Br65": "Pt62 2.57, Pt57 2.57, Pt58 2.58", "H66": "Pt60 1.54"}, "bader_charges_e": {"Pt57": 0.02, "Pt58": 0.01, "Pt60": -0.01, "Pt62": 0.01, "Br65": -0.15, "H66": 0.04}, "work_function_eV": 5.49, "d_band_centres_from_the_fermi_level_eV": {"Pt57": -2.71, "Pt58": -2.69, "Pt60": -2.97, "Pt62": -2.7}, "dipole_e_Å": 0.19}, {"state": "the path's start", "is": "a minimum", "energy_eV": 0.0, "lengths_Å": {"H66–Br65": 4.33, "H66–Pt60": 1.54, "Br65–Pt57": 2.57, "Br65–Pt58": 2.58, "Br65–Pt62": 2.57}}, {"state": "the saddle", "is": "a saddle", "energy_eV": 0.17, "lengths_Å": {"H66–Br65": 3.75, "H66–Pt60": 1.59, "Br65–Pt57": 2.59, "Br65–Pt58": 2.57, "Br65–Pt62": 2.57}, "angles_deg": {"Pt60–H66–Br65": 116, "Pt57–Br65–H66": 48, "Pt58–Br65–H66": 117, "Pt62–Br65–H66": 82}, "imaginary_wavenumber_per_cm": 507, "stiff_vibrations_per_cm": [2015], "bonded_neighbours_Å": {"Pt57": "Br65 2.59, 9 Pt at 2.68 to 2.99", "Pt58": "Br65 2.57, 9 Pt at 2.69 to 2.99", "Pt60": "H66 1.59, 9 Pt at 2.70 to 2.88", "Pt62": "Br65 2.57, 9 Pt at 2.68 to 2.99", "Br65": "Pt62 2.57, Pt58 2.57, Pt57 2.59", "H66": "Pt60 1.59"}, "bader_charges_e": {"Pt57": 0.02, "Pt58": 0.01, "Pt60": -0.04, "Pt62": 0.01, "Br65": -0.16, "H66": 0.02}, "work_function_eV": 5.52, "dipole_e_Å": 0.17}, {"state": "intermediate 1", "is": "a minimum", "energy_eV": 0.09, "lengths_Å": {"H66–Br65": 3.6, "H66–Pt60": 1.74, "Br65–Pt57": 2.6, "Br65–Pt58": 2.56, "Br65–Pt62": 2.57}, "other_bonds_since_the_reactants": "Pt61–H66 formed"}, {"state": "the path's end", "is": "no minimum, but the point to which the atoms were dragged", "energy_eV": 1.56, "lengths_Å": {"H66–Br65": 1.42, "H66–Pt60": 4.48, "Br65–Pt57": 4.11, "Br65–Pt58": 4.62, "Br65–Pt62": 4.09}}, {"state": "the surface after the step", "is": "a minimum", "bonded_neighbours_Å": {"Pt57": "9 Pt at 2.78 to 2.79", "Pt58": "9 Pt at 2.77 to 2.79", "Pt60": "9 Pt at 2.77 to 2.79", "Pt62": "9 Pt at 2.78 to 2.79"}, "bader_charges_e": {"Pt57": -0.05, "Pt58": -0.05, "Pt60": -0.05, "Pt62": -0.05}, "work_function_eV": 5.82, "dipole_e_Å": 0.0}, {"state": "the leaving gas", "is": "a molecule of HBr", "lengths_Å": {"H66–Br65": 1.42}, "stiff_vibrations_per_cm": [2637], "bonded_neighbours_Å": {"Br65": "H66 1.42", "H66": "Br65 1.42"}, "bader_charges_e": {"Br65": -0.13, "H66": 0.13}, "homo_lumo_gap_eV": {"r²SCAN+rVV10": 6.8}}]}, "structures": {"about": "Positions in Å of the reacting groups and the atoms that hold them, with the vacuum along +z. The slab is periodic in its plane, so two bonded atoms may be printed a cell apart. The minima and saddles are r²SCAN+rVV10's.", "the path's start": "Pt57 5.54 6.30 12.79; Pt58 4.06 8.88 12.79; Pt60 6.96 3.98 12.95; Pt62 7.04 8.88 12.79; Br65 5.56 8.02 14.71; H66 6.99 3.94 14.49", "the saddle": "Pt57 5.53 6.32 12.78; Pt58 4.07 8.88 12.79; Pt60 6.98 3.99 12.91; Pt62 7.05 8.89 12.80; Br65 5.56 8.05 14.71; H66 7.47 4.87 14.14", "the surface after the step": "Pt57 5.55 6.41 12.79; Pt58 4.16 8.81 12.79; Pt60 6.94 4.00 12.79; Pt62 6.94 8.81 12.79"}, "notes_on_the_results": {"doubts": ["At the saddle none of the step's own bonds is clearly forming or breaking: each is either well beyond a bond's length or little changed by the unstable mode, in which H66 moves most. So it's either a very loose saddle or that of another motion on the way, such as a group's turning. Values that rest on it are this path's, and a better path may lie lower.", "The program warned of the electronic state or energy of the surface before the step (unconfirmed nonmagnetic state).", "The program warned of the electronic state or energy of the path's start (unconfirmed nonmagnetic state).", "The program warned of the electronic state or energy of the saddle (unconfirmed nonmagnetic state).", "The program warned of the electronic state or energy of intermediate 1 (unconfirmed nonmagnetic state).", "The program warned of the electronic state or energy of the path's end (unconfirmed nonmagnetic state).", "The program warned of the electronic state or energy of the surface after the step (unconfirmed nonmagnetic state)."]}, "run_times": ["search for the lowest product with the learned potential PET-MAD and D3(BJ), 2 runs (66 atoms): 115 to 227 s each on 16 vCPUs (AMD EPYC).", "first guesses at the step's saddles with the learned potential PET-MAD and D3(BJ), 2 runs (66 atoms): 139 to 376 s each on 16 vCPUs (AMD EPYC, Intel Xeon).", "relaxations with a learned potential, and not DFT, 2 runs (64 to 66 atoms): 3 to 37 s each on one shared H100.", "checks of the proposed structures with the learned potential PET-MAD and D3(BJ), 3 runs (66 atoms): 17 to 76 s each on 8 vCPUs (AMD EPYC, Intel Xeon).", "r²SCAN+rVV10 relaxation in our DFT code, with the learned potential PET-MAD choosing the steps, 9 runs (64 to 66 atoms): 96 to 525 s each on 16 vCPUs (AMD EPYC, Intel Xeon).", "r²SCAN+rVV10 single point in our DFT code, with a search for lower electronic states, 13 runs (64 to 66 atoms): 1,340 to 3,770 s each on 16 vCPUs (AMD EPYC, AMD EPYC 9755, Intel Xeon, Intel Xeon 6975P-C).", "r²SCAN+rVV10 relaxation of a molecule in our DFT code, with the learned potential PET-MAD choosing the steps, 2 runs (2 atoms): 13 to 112 s each on 8 vCPUs (Intel Xeon).", "r²SCAN+rVV10 single point of a molecule in our DFT code, with a search for lower electronic states, 2 runs (2 atoms): 24 to 44 s each on 8 vCPUs (Intel Xeon).", "search for the step's paths with the learned potential PET-MAD and D3(BJ) (66 atoms): 1,675 s on 16 vCPUs (AMD EPYC).", "searches for saddles and their ends with a learned potential, and not DFT, 3 runs (66 atoms): 6 to 163 s each on one shared H100.", "turning groups about their bonds, with no energies: 2 s on 4 vCPUs (AMD EPYC).", "r²SCAN+rVV10 search for saddles and their ends in our DFT code, with the learned potential PET-MAD choosing the steps (66 atoms): 16,556 s on 16 vCPUs (AMD EPYC).", "rev-vdW-DF2 single point of a molecule in our DFT code, with a search for lower electronic states (2 atoms): 73 s on 8 vCPUs (Intel Xeon).", "RPBE single point of a molecule in our DFT code, with a search for lower electronic states (2 atoms): 9 s on 8 vCPUs (AMD EPYC 9755).", "rev-vdW-DF2 single point in our DFT code, with a search for lower electronic states (66 atoms): 922 s on 16 vCPUs (Intel Xeon).", "RPBE single point in our DFT code, with a search for lower electronic states (66 atoms): 619 s on 16 vCPUs (Intel Xeon).", "rev-vdW-DF2 single points on 2 structures in our DFT code, with a search for lower electronic states (66 atoms): 1,141 s on 16 vCPUs (Intel Xeon).", "RPBE single points on 2 structures in our DFT code, with a search for lower electronic states (66 atoms): 1,254 s on 16 vCPUs (Intel Xeon 6975P-C).", "r²SCAN+rVV10 force constants by finite differences in our DFT code, 3 runs (64 to 66 atoms): 2,154 to 3,388 s each on 16 vCPUs (Intel Xeon, Intel Xeon 6975P-C, Intel Xeon Platinum 8488C).", "r²SCAN+rVV10 force constants by finite differences in our DFT code (2 atoms): 93 s on 8 vCPUs (Intel Xeon)."]}